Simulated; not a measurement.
{"formula": "AgPd2Se3", "space_group": "P-3m1", "property": "relaxed structure and formation energy", "method": {"name": "r²SCAN", "program": "dft", "known_error": "On compounds other than oxides and halides in our tests, it missed measured formation enthalpies by 0.06 eV per atom and volumes by 1.6% on average. Its competing phases and elements may have used any of our builds. Put on one zero, their energies agreed within 0.13 meV per atom in nine of ten, but about one magnetic run in fifty ended in another state."}, "notes": ["A learned potential took the relaxation's first steps, and DFT finished it. No distortion of lower symmetry was looked for, except any that an order of spins or orbitals brings, so the crystal may be unstable against one.", "The hull is built from a list of measured and predicted phases of these elements, in the same method. Most of those were relaxed by a learned potential and then loosely by DFT, which in a few left the potential's cell as it was.", "In our tests the cohesive energies of 22 transition metals missed by 0.4 eV per atom on average, and a compound carries its elements' errors in proportion.", "A label such as Pd1 counts that element's sites, in the structure's order.", "The formation energy is relative to fcc Ag, fcc Pd (ferromagnetic in r²SCAN, unlike the real metal; the moments lower that metal by about 10 meV per Pd atom) and trigonal Se.", "Our list of phases has no other structure of this formula, so none was compared.", "r²SCAN puts Cu's and Ag's filled d levels too high, so such a compound's gap is typically 0.6 to 1.1 eV too narrow, and can close."], "caution": "Some of these results are doubtful; see the notes after them.", "values": {"formation_energy_eV_per_atom": -0.318, "energy_above_hull_meV_per_atom": 2, "cohesive_energy_eV_per_atom": 3.43, "band_gap_eV": 0.0, "states_at_fermi_level_per_eV_per_atom": 0.05, "unenhanced_sommerfeld_coefficient_mJ_per_K2_per_mol_of_atoms": 0.13, "density_g_per_cm3": 7.52, "volume_Å3_per_atom": 20.52, "magnetic_order": "none", "dimensions_of_bonding": 3, "is_polar": false, "nearest_neighbours_Å": {"Pd–Se": 2.45, "Ag–Pd": 2.84}, "neighbours": {"Ag": "3 Pd at 2.84 Å and 3 Se at 2.91 Å", "Pd1": "6 Se at 2.56 Å [PdSe₆ octahedron, angles 83 to 97°]", "Pd2": "4 Se at 2.45 Å and 2 Ag at 2.84 Å [PdSe₄ square]", "Se": "3 Pd (2 at 2.45 and 1 at 2.56 Å) and 1 Ag at 2.91 Å"}, "shortest_distances_of_other_pairs_Å": {"Pd–Pd": 3.69}, "lowest_mixture_of_other_formulas": [{"formula": "Ag2Pd3Se4", "space_group": "P2_1/c", "share_of_atoms": 0.75, "formation_energy_eV_per_atom": -0.317, "structure_is_from": "our own calculations"}, {"formula": "PdSe2", "space_group": "Pbca", "share_of_atoms": 0.25, "formation_energy_eV_per_atom": -0.325, "structure_is_from": "the Materials Project"}], "energy_above_that_mixture_meV_per_atom": 2}, "structure": {"cell": {"a": 7.376, "c": 5.226}, "sites": [["Ag", "2d", "1/3", "2/3", 0.359], ["Pd", "1a", 0, 0, 0], ["Pd", "3e", 0.5, 0, 0], ["Se", "6i", 0.1737, 0.8263, 0.7555]], "relaxed_in": "r²SCAN", "before_relaxation": {"source": "a calculated one from the Open Quantum Materials Database", "space_group": "P-3m1", "cell": {"a": 7.46, "c": 5.185}, "sites": [["Ag", "2d", "1/3", "2/3", 0.3624], ["Pd", "1a", 0, 0, 0], ["Pd", "3e", 0.5, 0, 0], ["Se", "6i", 0.1741, 0.8259, 0.756]]}}, "notes_on_the_results": {"notes": ["The states at the Fermi level are averaged over about 0.1 eV. Its bands overlap so little that this average may be what gives it most of them, so they and the Sommerfeld coefficient are only rough.", "Through its 3 Se, Ag shares edges with 3 Pd, and corners with 3 Pd. Through its 6 Se, Pd1 shares edges with 6 Pd, and corners with 6 Ag. Through its 4 Se, Pd2 shares edges with 2 Ag and 2 Pd, and corners with 4 Pd (Pd–Se–Pd 98°).", "The relaxed crystal is itself among the listed phases, one from OQMD.", "No lower state came from starting with parallel or opposed spins.", "Any gap is under 0.05 eV, as the valence and conduction bands touch or nearly do."]}, "run_times": {"relaxation_and_ground_state": ["The learned potential PET-MAD, first guess at the structure, which DFT may not use (12 atoms): 16 s on 4 vCPUs (Intel Xeon).", "r²SCAN single point, 8 runs: from 12 s (12 atoms, 36 k-points, spin-polarised) to 39 s (24 atoms, 100 k-points, spin-polarised, light settings) on 4 vCPUs, summing to 2.5 min.", "r²SCAN single point (12 atoms, 175 k-points, spin-polarised, light settings): 3 s on one H100 GPU.", "r²SCAN single point, 4 runs: from 6 s (12 atoms, 175 k-points, light settings) to 67 s (24 atoms, 144 k-points, spin-polarised, light settings) on 16 vCPUs (AMD EPYC), summing to 1.8 min.", "r²SCAN relaxation, 2 runs (12 atoms): 17 s (175 k-points, 4 steps) and 62 s (96 k-points, 5 steps) on 4 vCPUs (AMD EPYC).", "r²SCAN single point with band energies, 3 runs (12 atoms, 243 k-points): from 15 s (bands at 15 k-points) to 77 s (bands at 384 k-points) on 4 vCPUs, summing to 2.2 min.", "Together these used 53 vCPU-minutes and 3 s of an H100."]}}